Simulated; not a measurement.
{"formula": "BeGeP2", "space_group": "I-42d", "property": "point defect", "of": {"defect": "Be on Ge's site"}, "method": {"name": "r²SCAN supercell at one k-point, searched from several starting structures in PBEsol, corrected for its size, and set against HSE06's band edges", "program": "VASP 6.6.1, with our DFT code for the band edges and the permittivity, and pydefect 0.10.1 for the correction", "known_error": "This sort of defect wasn't checked systematically, but donors' levels deeper than 0.1 eV were 0.4 eV from measured ones on average, and anion vacancies' 0.6 eV; formation energies were 0.5 eV off for Schottky and Frenkel pairs, nearly all in halides, and a like calculation of neutral oxygen vacancies was 0.8 eV off."}, "notes": ["Charges from 0 to −2 were calculated, in a supercell of 48 atoms whose images lie 9.7 Å apart. There, at one mean-value k-point, away from Γ, VASP relaxed six defect structures with PBEsol, and then, with r²SCAN, the best at each charge that the defect held. A relaxation stops, often at its first step in the second functional, once it is predicted to gain under 4 meV more in the first or 8 meV in the second, and that gain is counted. One that runs out of steps may have up to 50 meV left. The size correction (after Kumagai and Oba) uses a static permittivity of 10.6 to 10.9 by axis.", "Only the nearest neighbours are listed, so longer bonds may be left out.", "The remaining notes are on the crystal's structure and ground state.", "The gap in r²SCAN is typically 20 to 30% too narrow, by our tests."], "caution": "Some of these results are doubtful; see the notes after them.", "structure": {"cell": {"a": 5.185, "c": 10.399}, "sites": [["Be", "4a", 0, 0, 0], ["Ge", "4b", 0, 0, 0.5], ["P", "8d", 0.2245, 0.25, 0.125]], "relaxed_in": "r²SCAN", "starting_structure": "a calculated one from the Materials Project"}, "values": {"host_band_gap_eV": 1.62, "stable_charges": [0, -1, -2], "further_charges_may_be_stable": true, "transition_levels": [{"charges": "0/-1", "above_valence_band_eV": null, "below_conduction_band_eV": null}, {"charges": "-1/-2", "above_valence_band_eV": 0.26, "below_conduction_band_eV": 1.36}], "formation_energy_with_fermi_level_at_valence_band_top_eV": {"0": null, "-1": 2.2, "-2": 2.46}, "formation_energy_with_fermi_level_in_mid_gap_eV": 0.84, "growth_for_these_energies": {"favours_the_defect": "most", "chemical_potentials_from_elements_at_0_K_eV": {"Be": -0.23, "Ge": -0.16}, "in_equilibrium_with": ["solid BeP₂ from the Materials Project", "solid Be₃P₂ (structure by analogy)"]}, "opposite_growth": {"chemical_potentials_from_elements_at_0_K_eV": {"Be": -1.27, "Ge": 0.0}, "in_equilibrium_with": ["solid GeP from the Materials Project"], "adds_to_formation_energy_eV": 1.2}, "unpaired_electrons": {"-1": 1, "-2": 0}}, "ground_state": {"method": "r²SCAN", "program": "our DFT code", "energy_above_hull_meV_per_atom": 0, "magnetic_order": "none"}, "notes_on_the_results": {"notes": ["Aligned by the mean electrostatic potential, HSE06's valence-band top lies 0.29 eV below r²SCAN's, and its conduction-band bottom 0.17 eV above r²SCAN's, whose gap is 1.16 eV with the supercell's settings. Unless it is said below, a deep level stays put while those edges move, so its depth changes by that edge's shift.", "The level (0/−1) isn't given: a further hole may well be held like the one before it, but this method can't show how deeply. It isn't known whether the defect can turn positive. At a charge of −1 the hole has a wide orbital made of the band's own states, so that hole's energy is counted from the valence-band top, and moves with it from r²SCAN to HSE06.", "At a charge of −2, it has 4 P at 2.18 Å, where Ge had 4 P at 2.33 Å. At a charge of −1, with one unpaired electron and 32% of the atoms' spin on two P, it has 4 P at 2.16 to 2.24 Å, where Ge had 4 P at 2.33 Å.", "The following capture's numbers are only for information, and aren't settled, since a carrier has a wide orbital, which so small a cell confines. At a charge of −1 the defect can capture an electron from the conduction-band bottom, which frees 1.36 eV. The atoms then move, by 0.7 amu^½ Å in mass-weighted distance, and give 0.13 eV to phonons, so the emission peaks at 1.22 eV. Of that relaxation, 0.04 eV is the correction for the cell's size, mostly for the ions' polarisation beyond it. The motion and its forces are only those within the cell. By the forces that set off that motion, the phonons' mean energy is 61 meV, and so the Huang–Rhys factor is 2.2. That makes the band 0.21 eV wide at half its height in the cold, and 0.23 eV at 300 K. The two states' parabolas cross 2.8 eV up, which is the classical barrier to capture without light. Any error in HSE06's gap passes into these energies.", "These further numbers aren't settled. By r²SCAN's own states, at 0, −1 and −2, (0/−1) lies 0.15 eV inside the valence band. A carrier in a wide orbital is counted from its band edge there, and moves with it from r²SCAN to HSE06. The energy of so spread a hole depends on the cell. At its one k-point, the perfect crystal's highest filled level lies 0.57 eV below the valence-band top.", "These numbers aren't settled, and are only for information. With the Fermi level at the valence-band top, the formation energy came out at 2.14 eV or less at a charge of 0. A bound isn't a run's energy, but that of the next charge with a weakly bound carrier added.", "With the Fermi level less than 0.39 eV below the conduction-band bottom its energy is below zero, so it would form until it had pushed the Fermi level back."]}, "run_times": {"this_property": ["Our DFT code, r²SCAN single point (8 atoms, 75 k-points): 6 s on 4 vCPUs (AMD EPYC).", "Our DFT code, HSE06 single point with band energies (8 atoms, 147 k-points, bands at 1 k-point): 7.2 min on 16 vCPUs (AMD EPYC).", "Our DFT code, r²SCAN single point with band energies (8 atoms, 147 k-points, bands at 4 k-points): 7 s on 4 vCPUs (AMD EPYC).", "Our DFT code, r²SCAN DFPT Γ-point phonons, permittivity and Born charges with their ground state (8 atoms, 147 k-points, further k-points of its own for the field's response): 70 s on 4 vCPUs (Intel Xeon Platinum 8488C).", "pydefect, finite-size charge corrections, 7 runs: 2 to 3 s each on 4 vCPUs (AMD EPYC), summing to 17 s.", "Its runs, timed or not, include those on the perfect crystal, and any on an element, but not those behind its hull of competing phases."]}}